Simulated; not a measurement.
{"material": "amorphous SiO₂/largely crystalline HfO₂ with an oxide layer of 75% P and 25% Ta", "family": "dipole layers between amorphous silica and largely crystalline hafnia", "design": {"dopant": "Ta", "codopant": "P", "share": 75}, "added_cations_1e14_per_cm2": {"P": 5.44, "Ta": 1.81}, "method": "Learned potentials made this structure. NEP89 quenched the two films, and PET-MAD relaxed them, and then, with every mass set to 25 u, melted the middle of the stack at 5000 K, held it at 3200 K for 4.5 ps, cooled it to 1400 K in 9 ps and then to 100 K, and relaxed it. r²SCAN at 500 eV (PAW, Γ point, dipole correction) then relaxed it for up to 12 steps, towards 0.12 eV/Å. Atoms tagged 0 stayed where the potentials put them, and those tagged 2 moved as one body. The undoped stacks' and crystalline oxides' values were calculated beforehand in the DFT code, with the same PAW files. A threshold shift is the vacuum step of a blank, which is the same stack with a layer of HfO₂, less this stack's. In trials with P alone, no chain of bonds joined the silica to the hafnia in 3 of 16 cells. The shift of such a cell is that of two separate faces with the oxide between them, and not of a bonded gate stack.", "check_against_measurements": "This method missed its check: for six elements, differences between mean shifts were 0.32 V off, where 0.25 was allowed and predicting no change gives 0.44. That supports a large change's direction, and not its size. The other quantities are unchecked.", "limits": "There is no silicon channel, gate metal or fixed charge, and the layer was put at the interface by hand. The potentials have no explicit long-range electrostatics. PET-MAD's energies favour large dipoles more than r²SCAN's do, so it probably exaggerates differences between layers. The slab's free faces can set its gap. The melt's height is fixed by an assumed volume for each oxide, which the added thickness mostly repeats.", "note": "This is one small glass. Its step scatters from glass to glass by 0.6 to 1.2 V, depending on the layer, so only the mean of many is a prediction. A state's shares are as the DFT code divides it among the atoms, and another division would give other shares.", "zero_of_the_shifts": "The blank only adds HfO₂ to HfO₂, which should shift nothing, yet its vacuum step lies 0.26 ± 0.05 V from that of the stack with no layer, for an unknown cause. So the zero of these shifts is unsure by about that much, and those from the blank were mostly more negative than the measured ones.", "r2SCAN": {"vacuum_step_hafnia_less_silica_eV": 0.175, "slab_gap_eV": 3.87, "highest_filled_state_shares": {"O": 0.95, "Si": 0.0, "Hf": 0.05, "Ta": 0.0, "P": 0.0}, "lowest_empty_state_shares": {"O": 0.44, "Si": 0.01, "Hf": 0.53, "Ta": 0.03, "P": 0.0}, "threshold_shift_V": -1.597, "largest_force_left_eV_per_angstrom": 0.192, "dopants": {"P": {"effective_coordination_number": 3.9, "oxygen_bond_angstrom": 1.534, "share_of_its_oxygens_on_Si": 0.41, "share_of_its_oxygens_on_Hf": 0.41}, "Ta": {"effective_coordination_number": 4.64, "oxygen_bond_angstrom": 1.922, "share_of_its_oxygens_on_Si": 0.3, "share_of_its_oxygens_on_Hf": 0.6}}, "Si_O_Si_bridges": 42, "oxygens_on_one_Si": 13, "O_O_bonds": 0}, "structure_from_the_learned_potentials": {"cell_angstrom": [10.5, 10.5, 30.0], "elements": "O O Si O O O O O O Si Si O Si Si Si O O O Si O O O Si O O O Si Si O O Si O O O Si O Si O O Si O O O O O Si O Si O Si Si O O Si Si Si O O O O O Si O O O O Si Si O O O O Hf Hf O Hf O O Hf O Hf O O Hf Hf O Hf O Hf O O O O O O Hf O O O O O Hf O Hf O O Hf Hf O O Hf O O O O O O O O O Hf O O O O Hf O O Hf Hf Hf O O Hf O Hf Hf O O O O O Hf O O Ta O Ta O O P P O O O P O O P P O O O O O O O O O P O O", "tags": "1000010001111101010001000001111010010001110111011001110010010001001010101112121211112221212222111111221111212121222121221211221211112222222211221111111111111111111111111111", "positions_angstrom": [[5.414, 4.264, 10.134], [2.27, 1.735, 8.342], [4.449, 5.534, 6.144], [8.019, 7.15, 5.152], [8.524, 3.012, 6.376], [10.233, 5.352, 10.355], [5.318, 6.712, 5.404], [0.569, 9.319, 8.592], [6.514, 10.289, 7.642], [2.983, 0.823, 9.453], [2.24, 7.616, 12.093], [5.825, 8.57, 9.792], [1.488, 2.762, 11.07], [10.22, 8.94, 13.256], [6.81, 8.898, 8.46], [8.889, 7.925, 12.88], [5.598, 1.404, 5.779], [8.323, 9.05, 9.086], [6.651, 0.181, 6.044], [6.735, 7.722, 7.35], [9.37, 0.597, 7.796], [2.044, 2.946, 12.624], [8.494, 4.187, 7.489], [1.124, 5.967, 8.268], [9.398, 8.479, 6.843], [2.342, 7.92, 7.121], [1.857, 1.486, 6.754], [9.53, 3.902, 10.135], [4.468, 1.123, 9.984], [2.782, 7.104, 16.1], [6.552, 3.676, 11.148], [7.057, 4.287, 8.189], [5.164, 4.642, 14.819], [2.818, 5.676, 6.05], [5.484, 4.293, 8.534], [3.391, 2.554, 14.734], [4.62, 2.615, 6.277], [8.17, 0.663, 5.607], [8.886, 5.684, 7.073], [5.33, 8.64, 11.367], [0.935, 8.611, 12.194], [6.415, 7.781, 12.312], [1.88, 10.378, 6.522], [3.785, 8.165, 11.775], [10.371, 2.786, 10.965], [1.269, 5.531, 9.856], [4.791, 5.529, 7.74], [3.811, 3.999, 15.427], [5.514, 10.155, 11.891], [1.972, 9.331, 7.756], [1.638, 6.504, 6.801], [8.052, 4.044, 10.732], [9.63, 10.434, 13.468], [6.551, 4.72, 14.026], [9.27, 1.555, 6.472], [6.573, 7.714, 5.73], [1.985, 6.614, 10.838], [0.367, 1.914, 6.195], [4.869, 4.063, 5.545], [6.498, 2.061, 11.259], [4.868, 2.918, 7.878], [9.285, 6.987, 6.19], [3.149, 9.836, 8.748], [6.136, 4.347, 12.527], [9.59, 3.572, 8.517], [6.321, 9.27, 5.257], [5.184, 1.152, 11.423], [9.541, 9.507, 8.099], [2.032, 1.27, 10.705], [3.066, 2.214, 5.957], [1.981, 4.06, 10.165], [0.346, 6.641, 5.799], [4.805, 6.238, 20.354], [9.115, 3.427, 20.893], [2.999, 3.743, 20.031], [3.171, 0.809, 23.311], [6.66, 0.152, 21.086], [8.421, 9.901, 22.832], [4.694, 10.319, 20.456], [6.669, 7.496, 24.845], [7.35, 4.92, 17.878], [5.626, 4.527, 19.053], [0.551, 6.023, 15.527], [6.88, 7.932, 16.864], [10.17, 6.056, 23.322], [3.167, 4.682, 24.796], [8.424, 3.392, 24.418], [3.724, 10.0, 18.647], [4.922, 8.644, 24.416], [9.026, 8.795, 19.927], [1.422, 7.173, 23.03], [4.919, 1.927, 23.025], [4.921, 7.175, 23.027], [3.168, 9.933, 24.779], [4.656, 8.188, 20.044], [8.565, 0.199, 20.577], [10.121, 1.288, 21.32], [0.182, 8.739, 14.799], [2.582, 4.903, 14.859], [5.055, 7.895, 17.209], [10.169, 7.495, 24.845], [3.171, 6.056, 23.322], [8.737, 1.564, 15.526], [1.619, 5.512, 19.989], [5.009, 1.73, 19.737], [8.235, 2.044, 19.857], [6.67, 6.059, 23.319], [2.752, 0.471, 17.075], [10.174, 2.242, 24.839], [2.457, 1.926, 18.423], [8.421, 8.646, 24.417], [3.081, 6.089, 21.282], [8.426, 4.651, 22.839], [1.425, 1.926, 23.02], [1.416, 9.898, 22.832], [6.717, 6.331, 21.214], [6.673, 9.938, 24.788], [3.022, 0.717, 21.153], [4.926, 9.899, 22.833], [10.175, 4.685, 24.796], [1.473, 1.69, 20.22], [3.171, 2.239, 24.845], [8.441, 4.843, 19.651], [10.221, 6.068, 21.078], [4.916, 4.649, 22.84], [4.92, 3.392, 24.42], [4.752, 1.55, 17.232], [6.671, 4.685, 24.79], [0.185, 8.903, 18.49], [3.311, 7.98, 18.157], [8.45, 6.824, 20.395], [1.444, 7.593, 19.365], [8.419, 7.175, 23.028], [10.173, 0.807, 23.312], [6.671, 2.245, 24.841], [1.421, 8.642, 24.416], [6.671, 0.81, 23.313], [3.173, 7.493, 24.848], [10.17, 9.936, 24.787], [8.422, 1.926, 23.025], [7.553, 3.519, 14.55], [0.47, 3.536, 20.243], [1.423, 3.391, 24.418], [1.421, 4.647, 22.837], [9.328, 9.662, 16.983], [10.023, 10.49, 15.475], [6.542, 10.158, 16.94], [4.235, 3.109, 18.794], [7.204, 3.017, 16.976], [6.247, 1.482, 15.241], [7.478, 7.595, 13.454], [5.479, 0.539, 16.34], [6.891, 6.014, 16.318], [2.353, 0.562, 13.557], [3.453, 6.09, 18.846], [2.95, 1.878, 13.38], [7.46, 6.07, 13.754], [1.805, 9.194, 17.279], [2.049, 6.336, 15.08], [7.492, 2.401, 15.633], [7.184, 8.36, 14.715], [3.844, 3.897, 16.989], [2.139, 6.9, 13.612], [9.283, 4.824, 16.9], [0.471, 0.231, 19.253], [4.291, 10.332, 15.695], [1.018, 5.24, 17.956], [7.413, 6.965, 18.616], [4.292, 1.91, 12.558], [10.438, 5.786, 17.045], [1.008, 0.889, 16.024], [9.938, 7.154, 17.489]]}, "structure_after_r2SCAN": {"cell_angstrom": [10.5, 10.5, 30.0], "elements": "O O Si O O O O O O Si Si O Si Si Si O O O Si O O O Si O O O Si Si O O Si O O O Si O Si O O Si O O O O O Si O Si O Si Si O O Si Si Si O O O O O Si O O O O Si Si O O O O Hf Hf O Hf O O Hf O Hf O O Hf Hf O Hf O Hf O O O O O O Hf O O O O O Hf O Hf O O Hf Hf O O Hf O O O O O O O O O Hf O O O O Hf O O Hf Hf Hf O O Hf O Hf Hf O O O O O Hf O O Ta O Ta O O P P O O O P O O P P O O O O O O O O O P O O", "tags": "1000010001111101010001000001111010010001110111011001110010010001001010101112121211112221212222111111221111212121222121221211221211112222222211221111111111111111111111111111", "positions_angstrom": [[5.408, 4.344, 10.129], [2.27, 1.735, 8.342], [4.449, 5.534, 6.144], [8.019, 7.15, 5.152], [8.524, 3.012, 6.376], [10.336, 5.337, 10.379], [5.318, 6.712, 5.404], [0.569, 9.319, 8.592], [6.514, 10.289, 7.642], [3.017, 0.823, 9.44], [2.484, 7.624, 11.792], [5.8, 8.617, 9.688], [1.452, 2.692, 11.038], [10.527, 9.038, 12.76], [6.81, 8.898, 8.46], [9.214, 8.071, 12.275], [5.598, 1.404, 5.779], [8.326, 9.048, 9.08], [6.651, 0.181, 6.044], [6.735, 7.722, 7.35], [9.37, 0.597, 7.796], [1.966, 2.811, 12.612], [8.494, 4.187, 7.489], [1.124, 5.967, 8.268], [9.398, 8.479, 6.843], [2.342, 7.92, 7.121], [1.857, 1.486, 6.754], [9.542, 3.933, 10.14], [4.51, 1.148, 9.941], [3.025, 7.055, 15.691], [6.561, 3.885, 11.207], [7.057, 4.287, 8.189], [5.541, 4.171, 14.705], [2.818, 5.676, 6.05], [5.484, 4.293, 8.534], [3.392, 2.412, 14.648], [4.62, 2.615, 6.277], [8.17, 0.663, 5.607], [8.886, 5.684, 7.073], [5.508, 8.714, 11.281], [1.257, 8.682, 11.738], [6.694, 7.832, 12.008], [1.88, 10.378, 6.522], [4.006, 8.188, 11.631], [10.344, 2.758, 10.929], [1.352, 5.467, 9.816], [4.791, 5.529, 7.74], [4.058, 3.886, 15.142], [5.688, 10.238, 11.792], [1.972, 9.331, 7.756], [1.638, 6.504, 6.801], [8.067, 4.149, 10.691], [10.019, 10.549, 12.96], [6.906, 4.94, 14.041], [9.27, 1.555, 6.472], [6.573, 7.714, 5.73], [2.248, 6.554, 10.603], [0.367, 1.914, 6.195], [4.869, 4.063, 5.545], [6.501, 2.252, 11.314], [4.868, 2.918, 7.878], [9.285, 6.987, 6.19], [3.149, 9.836, 8.748], [6.23, 4.73, 12.51], [9.59, 3.572, 8.517], [6.321, 9.27, 5.257], [5.269, 1.234, 11.366], [9.541, 9.507, 8.099], [2.033, 1.214, 10.675], [3.066, 2.214, 5.957], [2.004, 3.974, 10.144], [0.346, 6.641, 5.799], [5.186, 6.243, 19.76], [9.47, 3.392, 20.296], [3.358, 3.73, 19.612], [3.57, 0.965, 22.655], [7.079, 0.087, 20.363], [8.82, 10.056, 22.176], [5.103, 10.319, 19.84], [7.069, 7.651, 24.189], [7.658, 4.839, 17.327], [5.99, 4.498, 18.496], [0.874, 5.886, 15.053], [7.186, 7.984, 16.24], [10.57, 6.212, 22.666], [3.566, 4.838, 24.14], [8.823, 3.548, 23.762], [4.176, 10.014, 17.998], [5.321, 8.799, 23.76], [9.355, 8.763, 19.252], [1.821, 7.328, 22.374], [5.318, 2.083, 22.369], [5.32, 7.33, 22.371], [3.568, 10.088, 24.123], [5.067, 8.189, 19.393], [8.988, 0.186, 19.913], [10.465, 1.408, 20.693], [0.437, 8.75, 14.301], [3.04, 4.906, 14.36], [5.376, 7.839, 16.48], [10.568, 7.65, 24.189], [3.57, 6.211, 22.666], [9.191, 1.652, 14.981], [1.966, 5.53, 19.467], [5.422, 1.725, 19.187], [8.585, 2.049, 19.236], [7.069, 6.215, 22.663], [3.156, 0.524, 16.465], [10.574, 2.398, 24.182], [2.852, 1.852, 17.937], [8.82, 8.802, 23.761], [3.447, 6.212, 20.656], [8.825, 4.807, 22.183], [1.824, 2.082, 22.364], [1.815, 10.054, 22.176], [7.123, 6.429, 20.549], [7.072, 10.094, 24.132], [3.42, 0.755, 20.525], [5.325, 10.055, 22.177], [10.575, 4.84, 24.14], [1.829, 1.704, 19.69], [3.57, 2.395, 24.189], [8.782, 4.818, 19.02], [10.605, 6.156, 20.415], [5.316, 4.804, 22.183], [5.319, 3.547, 23.764], [5.199, 1.632, 16.652], [7.07, 4.841, 24.134], [0.581, 8.917, 17.908], [3.686, 7.992, 17.606], [8.835, 6.819, 19.674], [1.848, 7.606, 18.755], [8.818, 7.331, 22.372], [10.572, 0.963, 22.656], [7.07, 2.401, 24.185], [1.82, 8.798, 23.76], [7.07, 0.965, 22.657], [3.572, 7.648, 24.192], [10.569, 10.092, 24.131], [8.821, 2.082, 22.369], [7.944, 3.596, 14.083], [0.826, 3.569, 19.661], [1.823, 3.547, 23.762], [1.82, 4.803, 22.181], [9.666, 9.693, 16.466], [10.396, 10.543, 14.995], [6.903, 10.13, 16.45], [4.546, 3.103, 18.346], [7.609, 2.956, 16.472], [6.731, 1.427, 14.692], [7.911, 7.601, 12.975], [5.9, 0.571, 15.802], [7.142, 5.848, 15.486], [2.499, 0.402, 13.428], [3.862, 6.084, 18.265], [2.967, 1.778, 13.27], [8.02, 6.11, 13.234], [2.194, 9.262, 16.72], [2.356, 6.258, 14.658], [7.91, 2.426, 15.088], [7.67, 8.394, 14.244], [3.89, 3.914, 16.693], [2.31, 6.888, 13.248], [9.563, 4.829, 16.365], [0.753, 0.195, 18.784], [4.738, 10.372, 15.114], [1.309, 5.187, 17.474], [7.72, 6.872, 17.861], [4.275, 1.944, 12.44], [10.747, 5.74, 16.56], [1.287, 0.968, 15.7], [10.284, 7.126, 16.988]]}, "run_times": ["melt and quench of 2 cells with the learned potential PET-MAD, 64 runs (172 atoms): 2,113 to 5,304 s each on 4 vCPUs (AMD EPYC, Intel Xeon).", "r²SCAN relaxation, 128 runs (172 atoms): 117 to 1,075 s each on 16 vCPUs (AMD EPYC, Intel Xeon).", "HSE06 single point, 4 runs (172 atoms): 440 to 732 s each on 16 vCPUs (AMD EPYC, Intel Xeon)."]}